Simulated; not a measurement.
{"formula": "Fe5Co3", "space_group": "P4/mmm", "property": "electric field gradients and quadrupole couplings", "method": {"name": "r²SCAN", "program": "dft", "known_error": "In our tests on 74 crystals, none a known magnet or with a U, 83 quadrupole couplings lay typically 10% from the measured ones, but small ones can be far off, and in four salts with nearly degenerate d orbitals Fe's Mössbauer splittings were mostly 1.6 to 3 times too large."}, "notes": ["The gradients are for atoms at rest. Vzz is the tensor's principal value of largest size. A coupling is the size of eQVzz/h, for the isotope's tabulated quadrupole moment Q (Stone, IAEA, INDC(NDS)-0833, 2021). A site's number counts its element's sites in the structure's order.", "The gradients are those of the magnetic state, whose order, uneven filling of the orbitals or slight distortion can give a site a gradient or an asymmetry that the structure's symmetry forbids. Where it makes a site's atoms differ, the largest is given. An NQR line leaves out the hyperfine field of that order, which would split it.", "The remaining notes are on the crystal's structure and ground state.", "r²SCAN can give a metal moments that are too large, or that the real one lacks, and can choose the wrong order."], "caution": "Some of these results are doubtful; see the notes after them.", "values": {"sites": {"Fe1": {"Vzz_1e21_V_per_m2": -0.38, "asymmetry": 0.0}, "Fe2": {"Vzz_1e21_V_per_m2": 1.21, "asymmetry": 0.95}, "Co1": {"Vzz_1e21_V_per_m2": -0.42, "asymmetry": 0.0, "Vzz_axis": "along c", "isotope": "59Co", "quadrupole_coupling_size_MHz": 4.29, "highest_NQR_line_MHz": 0.919}, "Co2": {"Vzz_1e21_V_per_m2": -0.71, "asymmetry": 0.51, "Vzz_axis": "at right angles to c", "isotope": "59Co", "quadrupole_coupling_size_MHz": 7.2, "highest_NQR_line_MHz": 1.5}}}, "structure": {"cell": {"a": 5.686, "c": 2.825}, "sites": [["Fe", "1a", 0, 0, 0], ["Fe", "4k", 0.2514, 0.2514, 0.5], ["Co", "1c", 0.5, 0.5, 0], ["Co", "2f", 0, 0.5, 0]], "relaxed_in": "r²SCAN", "starting_structure": "a calculated one from the Alexandria database"}, "ground_state": {"method": "r²SCAN", "program": "dft", "energy_above_hull_meV_per_atom": 0, "magnetic_order": "ferromagnetic"}, "notes_on_the_results": {"notes": ["At Co1, a coarser mesh of k-points changes the gradient by 6%.", "By Löwdin's projections, Co1's d orbitals hold 7.79 electrons, and dxy + dx²−y² − (dxz + dyz)/2 − dz² is 0.00, with z along the axis of Vzz; Co2's d orbitals hold 7.78 electrons, and dxy + dx²−y² − (dxz + dyz)/2 − dz² is −0.01, with z along the axis of Vzz. These counts move charge from anions to cations, so they compare only between sites with like neighbours, and to about 0.03 electron. A positive imbalance makes Vzz more positive, but uneven p orbitals, which aren't counted, often outweigh it.", "At Fe1 and Fe2, a coarser mesh of k-points may change the gradient by up to a quarter, or by 0.04 × 10²¹ V/m² where it is small.", "Where the asymmetry is near 1, Vzz's sign and axis say little."]}, "run_times": {"this_property": ["r²SCAN single point with electric field gradients, 2 runs (8 atoms, spin-polarised): 56 s (1,920 k-points) and 74 s (4,000 k-points) on 16 vCPUs.", "r²SCAN single point (8 atoms, 864 k-points, spin-polarised): 86 s on 4 vCPUs (AMD EPYC).", "Together these used 40 vCPU-minutes."]}}